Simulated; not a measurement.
{"formula": "AlPS4", "space_group": "P2_1/c", "property": "band gap under pressure", "method": {"name": "r²SCAN+rVV10, from cells of slightly less and more volume with the shape and atoms relaxed, at 0 K", "program": "dft", "known_error": "In our tests of r²SCAN on nine mostly stiff crystals without moments, the gap's dE/d ln V was on average 1.0 eV from the measured one and its dE/dP 7 meV per GPa, though a soft crystal's error per GPa can be many times that."}, "notes": ["Its molecules, chains or layers are only weakly bound to one another, so the modulus, and any slope per GPa, is rough.", "The remaining notes are on the crystal's structure and ground state.", "The gap in r²SCAN+rVV10 is typically 20 to 30% too narrow, by our tests."], "values": {"gap_slope_with_pressure_meV_per_GPa": -119, "gap_slope_with_log_volume_eV": 1.88, "least_direct_gap_slope_with_log_volume_eV": 1.81, "hydrostatic_bulk_modulus_GPa": 15.7}, "structure": {"cell": {"a": 8.266, "b": 7.828, "c": 11.798, "beta": 133.36}, "sites": [["Al", "4e", 0.12, 0.032, 0.3854], ["P", "4e", 0.1389, 0.24, 0.6504], ["S", "4e", 0.2009, 0.7321, 0.9916], ["S", "4e", 0.2423, 0.2319, 0.0352], ["S", "4e", 0.2498, 0.0187, 0.7778], ["S", "4e", 0.2755, 0.0424, 0.2855]], "relaxed_in": "r²SCAN+rVV10", "starting_structure": "a guess, made by putting other elements into another crystal's structure, and relaxing or resizing it with learned potentials"}, "ground_state": {"method": "r²SCAN+rVV10", "program": "dft", "energy_above_hull_meV_per_atom": 0, "band_gap_eV": 2.69, "magnetic_order": "none"}, "notes_on_the_results": {"notes": ["With 2% less and more volume (steps of 0.02 in ln V), and the shape and atoms relaxed, the pressure changes by +0.34 and −0.29 GPa, which is a bulk modulus of 15.7 GPa. Each 1% of volume changes a by 0.30%, b by 0.38% and c by 0.16%, and the angles too.", "The r²SCAN+rVV10 gap changes by −38 meV when squeezed and by +37 meV when stretched, so dE/d ln V is 1.88 eV and dE/dP is −119.5 meV per GPa.", "The least direct gap changes by −36 meV when squeezed and by +36 meV when stretched, so its dE/d ln V is 1.81 eV and its dE/dP is −115.5 meV per GPa."]}, "run_times": {"this_property": ["r²SCAN+rVV10 relaxation in a fixed cell, 9 runs (24 atoms, 90 k-points): from 19 s (1 step) to 48 s (6 steps) on 16 vCPUs (Intel Xeon), summing to 5.1 min.", "r²SCAN+rVV10 single point with band energies, 3 runs (24 atoms, 3×3×3 k-mesh, bands at 48 k-points): 8 to 15 s each on 16 vCPUs, summing to 38 s.", "Together these used 91 vCPU-minutes."]}}